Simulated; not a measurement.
{"formula": "CaGe2F6", "space_group": "C2/c", "property": "large polarons", "method": {"name": "r²SCAN, by Fröhlich's model and Feynman's solution of it, from the band masses, the Born charges and the vibrations at Γ", "program": "dft", "known_error": "In our tests on six simple semiconductors and halides, the electrons' coupling lay within 20% of the value that follows from measurements in five (listed by Devreese, arXiv:cond-mat/0004497) and was half of it in CuCl (whose measured phonon we took from memory), and holes, edges of d or f bands and compounds of Pb, Bi or Po weren't tested."}, "notes": ["Masses are in electron masses, at the polar phonons' energy from each band edge, and α is the Fröhlich coupling. The model leaves out short-range forces, which can trap a carrier whatever its α.", "Here k is in the reciprocal vectors of the cell that is given.", "The remaining notes are on the crystal's structure and ground state.", "The gap of a halide in r²SCAN is typically 25 to 35% too narrow, by our tests."], "caution": "Some of these results are doubtful; see the notes after them.", "structure": {"cell": {"a": 11.062, "b": 8.427, "c": 8.383, "beta": 113.55}, "sites": [["Ca", "4e", 0, 0.236, 0.25], ["Ge", "8f", 0.3259, 0.3306, 0.232], ["F", "8f", 0.1204, -0.0384, 0.7029], ["F", "8f", 0.1589, 0.3834, 0.2176], ["F", "8f", 0.1229, 0.2279, 0.5378]], "relaxed_in": "r²SCAN", "starting_structure": "a calculated one from the Alexandria database"}, "values": {"electron_frohlich_coupling": 9.5, "electron_polaron_binding_meV": null, "electron_polaron_mass_m_e": null, "hole_frohlich_coupling": 10.4, "hole_polaron_binding_meV": null, "hole_polaron_mass_m_e": null, "mean_longitudinal_polar_phonon_meV": 33}, "ground_state": {"method": "r²SCAN", "program": "dft", "energy_above_hull_meV_per_atom": 62, "magnetic_order": "none"}, "notes_on_the_results": {"notes": ["ε∞ is 2.18 and ε₀ is 5.27, and 1/ε∞ − 1/ε₀, as a mean over directions, is 0.265. The longitudinal polar modes that screen most lie between 6 and 74 meV. One mean stands for them only roughly.", "Electrons, at a point near k = (0.91, 0.16, −0.45): the conductivity mass is 2.3, and α uses ⟨√m⟩² = 2.6. Summed over the polar modes, α is 9.50, and with a mean phonon of 34 meV the length √(ħ/2mω) is 6.6 Å. The polaron is bound by 421 meV, and its mass is 480. With the band's anisotropy, the coupling is taken to add to the polaron's mass as α = 11.25 would in a round band. By direction and band, the masses run from about 1.4 to 8.0 or more, so one mass stands for them only roughly. The polaron's binding and mass count as no value, since so strongly coupled a carrier may well trap itself and hop, which a large polaron's model doesn't describe.", "Holes, at Γ: the conductivity mass is 2.4, and α uses ⟨√m⟩² = 3.1. Summed over the polar modes, α is 10.37, and with a mean phonon of 34 meV the length √(ħ/2mω) is 6.1 Å. The polaron is bound by 481 meV, and its mass is 1400. With the band's anisotropy, the coupling is taken to add to the polaron's mass as α = 14.05 would in a round band. By direction and band, the masses run from about 1.1 to 13 or more, so one mass stands for them only roughly. The polaron's binding and mass count as no value, since so strongly coupled a carrier may well trap itself and hop, which a large polaron's model doesn't describe.", "The remaining notes are on the crystal's structure and ground state.", "The crystal's relaxation moved far from the starting structure.", "Another structure of this formula, one built by analogy in space group P-1, lies 27 meV per atom below the crystal."]}, "run_times": {"this_property": ["r²SCAN DFPT Γ-point phonons, permittivity and Born charges with their ground state (18 atoms, 36 k-points, further k-points of its own for the field's response): 70 s on 16 vCPUs (Intel Xeon).", "r²SCAN single point with band energies, 2 runs (18 atoms, 36 k-points): 33 s (bands at 105 k-points) and 38 s (bands at 393 k-points) on 16 vCPUs (Intel Xeon).", "r²SCAN single point with band energies (18 atoms, 36 k-points, bands at 1 k-point): 12 s on 4 vCPUs (Intel Xeon).", "Together these used 38 vCPU-minutes."]}}